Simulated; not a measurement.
{"formula": "C3H5ClN2O", "space_group": "P2_1/c", "property": "spin–orbit splittings at the band edges", "method": {"name": "r²SCAN with spin–orbit coupling", "program": "dft", "known_error": "In our tests on 11 semiconductors with no atom heavier than tellurium, r²SCAN's split-off energies were typically 5% under the measured ones (in Carrier and Wei, arXiv:cond-mat/0403409), while its gaps are usually too narrow, and its spin splittings have had only one test against measurement (Sakano et al., arXiv:1205.3005)."}, "notes": ["The bands, and so the gap, were made self-consistent with spin–orbit coupling, with no atom moved.", "The crystal has an inversion, which with time reversal keeps every level twofold, so no band's spins are split.", "Coordinates of k are in the reciprocal axes of the conventional cell.", "The remaining notes are on the crystal's structure and ground state.", "In a crystal of molecules, the gap in r²SCAN+rVV10 was typically 35 to 45% narrower than by G₀W₀ in our tests."], "structure": {"cell": {"a": 4.178, "b": 10.614, "c": 11.509, "beta": 108.26}, "sites": [["C", "4e", 0.1194, 0.0765, 0.2067], ["C", "4e", 0.2203, 0.5523, 0.8673], ["C", "4e", 0.3637, 0.6022, 0.7863], ["H", "4e", 0.0515, 0.2054, 0.4055], ["H", "4e", 0.0174, 0.1523, 0.1438], ["H", "4e", 0.2112, 0.5838, 0.9551], ["H", "4e", 0.3713, 0.5374, 0.6133], ["H", "4e", 0.5001, 0.6885, 0.7893], ["O", "4e", 0.1119, 0.6354, 0.1366], ["N", "4e", 0.0719, 0.0581, 0.3147], ["N", "4e", 0.2998, 0.5208, 0.6895], ["Cl", "4e", 0.3987, 0.1788, 0.9805]], "relaxed_in": "r²SCAN+rVV10", "starting_structure": "a measured one from the Crystallography Open Database"}, "values": {"r²SCAN_gap_without_the_coupling_eV": 4.72, "r²SCAN_gap_with_the_coupling_eV": 4.72, "valence_top_at": "near k = (0, 0.17, 0)", "conduction_bottom_at": "zone-boundary point k = (0.5, 0, 0)", "valence_spin_splitting_meV": 0, "valence_spin_splitting_coefficient_α_eV_Å": 0, "conduction_spin_splitting_meV": 0, "conduction_spin_splitting_coefficient_α_eV_Å": 0}, "ground_state": {"method": "r²SCAN+rVV10", "program": "dft", "energy_above_hull_meV_per_atom": 346, "magnetic_order": "none"}, "notes_on_the_results": {"notes": ["Without the coupling, neither edge is a threefold level that lies clear of the other bands, so no split-off energy is given."]}, "run_times": {"this_property": ["r²SCAN single point, 2 runs (48 atoms): 6 s (24 k-points) and 6 s (90 k-points) on 16 vCPUs.", "r²SCAN single point with band energies, 3 runs (48 atoms, 24 k-points): from 9 s (bands at 20 k-points) to 26 s (bands at 75 k-points) on 16 vCPUs (Intel Xeon), summing to 46 s.", "r²SCAN+SOC single point with band energies (48 atoms, 24 k-points, with a search for the band edges over many further k-points): 23 s on 16 vCPUs (Intel Xeon).", "Together these used 22 vCPU-minutes."]}}